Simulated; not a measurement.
{"material": "Rh(001) on KMgF₃(110) (cubic perovskite structure)", "family": "metal films on oxides and halides", "design": {"metal": "Rh(001)", "substrate": "KMgF3(110)"}, "interface": "Rh(001) on KMgF₃(110) (cubic perovskite structure)", "metal_structure": "fcc", "model": "A clean film on a clean face, at 0 K. It is strained to a common cell with at least six of its atoms to a layer, and never to a smaller one or a multiple of that, even where the two lattices match, so it usually meets the face at many different sites. The work of adhesion is the work to part them, or twice the metal's surface energy if that is less. The contact angle follows from it by the Young–Dupré equation.", "method": "r²SCAN+rVV10 with PAW at 450 eV, in the DFT code. The learned potential PET-MAD searched for the face's reconstruction and the film's placing, and DFT relaxed the lowest that it found, with the ceramic's lower half held and the film's outer layers rigid. There is no dipole correction. Each material's crystal and surface energy, and an insulator's band edges, were calculated once beforehand, and aren't among this design's timed runs.", "check_against_measurements": {"summary": "The work of adhesion was compared with published wetting, mostly read at second hand (Harding 1970, Ogino 1973, Li 1992, Gladkikh 2015, and others). Nearly all is of liquid drops, whose works were divided by 0.78, the median ratio of the liquids' measured tensions to the calculated surface energies. On 46 pairs, changes were 0.73 J/m² off, against 0.84 for predicting none, but changes of substrate alone were no better than predicting none, and Fe, Co and Ni on silica came out about 1 J/m² too low. So the least change is supported only for a change of metal. A single contact angle, fitted to all pairs, does better, at 0.60. Pairs that reacted in the laboratory were left out, though some are allowed here, such as Ti on MgO. The angle was not scored, and the height and the barrier are unchecked. Three pairs that were found later, on Y₂O₃ and BaTiO₃, were missed by 0.4 to 0.6 J/m², and leave those figures nearly as they are. Only 16 of the listed crystals were compared, so the rest are unchecked, as are films of Sb, Bi and compounds.", "properties": {"work of adhesion": {"bar": "missed, with an error in a change of 0.73 J/m² where at most 0.45 was allowed, and 73% of signs right where 80% were needed", "least_change_taken_as_resolved": "0.8 J/m²"}}, "failed": {"a work of adhesion's change between two substrates": "an error in a change of 0.68 J/m², against a bar of 0.45 and 0.60 for predicting no change"}}, "warnings": ["This face is polar, so half of its outermost plane was moved to the slab's other side. A real one may be compensated otherwise."], "work_of_adhesion_J_per_m2": 0.71, "work_to_part_J_per_m2": 0.71, "work_to_part_before_sides_relax_J_per_m2": 0.78, "work_to_part_by_PET_MAD_J_per_m2": 0.38, "given_back_as_sides_relax_J_per_m2": {"film": 0.02, "ceramic": 0.05}, "contact_angle_degrees": 140, "metal_surface_energy_J_per_m2": 3.08, "ceramic_surface_energy_mean_of_both_faces_J_per_m2": 0.98, "first_layer_above_highest_ceramic_atom_angstrom": 2.15, "first_layer_to_nearest_ceramic_atom": {"Rh–F": {"least_angstrom": 2.2, "mean_angstrom": 2.99, "film_atoms": 6, "film_atoms_near_the_least": 2, "near_means_within_angstrom": 0.35}, "Rh–K": {"least_angstrom": 3.45, "mean_angstrom": 3.64, "film_atoms": 6, "film_atoms_near_the_least": 6, "near_means_within_angstrom": 0.35}, "Rh–Mg": {"least_angstrom": 3.58, "mean_angstrom": 3.85, "film_atoms": 6, "film_atoms_near_the_least": 4, "near_means_within_angstrom": 0.35}}, "in_the_top_angstrom_of_a_cell_of_the_bare_face": "1 F and 1 K", "area_angstrom2": 44.4, "film_principal_strains": [0.0459, -0.0139], "angle_as_laid_between_film_shortest_in_plane_bond_and_face_shortest_repeat_degrees": 0.0, "k_mesh": [5, 3, 1], "electron_barrier_with_HSE06_edges_eV": 3.83, "ceramic_HSE06_gap_on_its_mesh_eV": 9.72, "barrier_range_over_the_middle_atoms_eV": 0.35, "barrier_definition": "The bulk's HSE06 conduction edge, lined up on the electrostatic potential at the slab's middle atoms, less the slab's r²SCAN+rVV10 Fermi level. The range is the span of those atoms' line-ups. That span is between single sites of a thin, relaxed slab, and isn't the mean's error. In 173 test designs the innermost atoms alone moved the mean by at most about 0.25 eV.", "bulk_HSE06_and_r2SCAN_edges_seconds_on_16_CPUs": 21, "crystals": ["KMgF₃ is indexed in Pm-3m, with a = 3.962 Å, as DFT relaxed it. It started from the Crystallography Open Database's entry 9006966, which PET-MAD relaxed first."], "structure_relaxed_by_PET_MAD": {"cell_angstrom": [[-5.603, 0.0, 0.0], [0.0, -7.924, 0.0], [0.0, 0.0, 26.65]], "elements": ["F", "F", "K", "K", "Mg", "Mg", "F", "F", "F", "F", "F", "F", "K", "K", "Mg", "Mg", "F", "F", "F", "F", "F", "F", "K", "K", "Mg", "Mg", "F", "F", "F", "F", "Rh", "Rh", "Rh", "Rh", "Rh", "Rh", "Rh", "Rh", "Rh", "Rh", "Rh", "Rh", "Rh", "Rh", "Rh", "Rh", "Rh", "Rh", "Rh", "Rh", "Rh", "Rh", "Rh", "Rh"], "positions_angstrom": [[-1.379, -1.983, 5.5], [-1.379, -5.945, 5.5], [-0.12, -3.965, 6.448], [-0.12, -0.002, 6.448], [-2.749, -1.982, 6.76], [-2.749, -5.945, 6.76], [-2.992, -3.963, 6.668], [-2.992, -0.001, 6.668], [-1.559, -1.981, 8.272], [-1.559, -5.944, 8.272], [-4.391, -1.982, 7.838], [-4.391, -5.944, 7.838], [-2.802, -3.962, 9.455], [-2.802, 0.0, 9.455], [0.0, -1.981, 9.455], [0.0, -5.943, 9.455], [0.0, -3.962, 9.455], [0.0, 0.0, 9.455], [-4.073, -1.986, 10.715], [-4.072, -5.939, 10.713], [-1.228, -1.989, 11.083], [-1.228, -5.936, 11.084], [-5.53, -3.963, 12.389], [-5.558, -0.002, 12.417], [-2.824, -1.977, 12.202], [-2.824, -5.946, 12.201], [-2.678, -3.962, 12.282], [-2.662, 0.0, 12.266], [-4.265, -1.949, 13.438], [-4.266, -5.979, 13.436], [-6.825, -3.958, 15.624], [-6.828, -1.325, 15.602], [-6.827, -6.592, 15.602], [-9.602, -3.959, 15.638], [-9.584, -1.314, 15.536], [-9.586, -6.602, 15.536], [-8.22, -5.283, 17.412], [-8.221, -2.632, 17.412], [-8.278, 0.004, 17.356], [-5.419, -5.282, 17.395], [-5.418, -2.632, 17.394], [-5.414, 0.006, 17.377], [-6.818, -3.958, 19.256], [-6.818, -1.316, 19.256], [-6.818, -6.599, 19.256], [-9.619, -3.958, 19.256], [-9.619, -1.316, 19.256], [-9.619, -6.599, 19.256], [-8.218, -5.278, 21.15], [-8.218, -2.637, 21.15], [-8.218, 0.004, 21.15], [-5.417, -5.278, 21.15], [-5.417, -2.637, 21.15], [-5.417, 0.004, 21.15]]}, "structure_relaxed_by_DFT": {"cell_angstrom": [[-5.603, 0.0, 0.0], [0.0, -7.924, 0.0], [0.0, 0.0, 26.65]], "elements": ["F", "F", "K", "K", "Mg", "Mg", "F", "F", "F", "F", "F", "F", "K", "K", "Mg", "Mg", "F", "F", "F", "F", "F", "F", "K", "K", "Mg", "Mg", "F", "F", "F", "F", "Rh", "Rh", "Rh", "Rh", "Rh", "Rh", "Rh", "Rh", "Rh", "Rh", "Rh", "Rh", "Rh", "Rh", "Rh", "Rh", "Rh", "Rh", "Rh", "Rh", "Rh", "Rh", "Rh", "Rh"], "positions_angstrom": [[-1.379, -1.983, 5.5], [-1.379, -5.945, 5.5], [-0.12, -3.965, 6.448], [-0.12, -0.002, 6.448], [-2.749, -1.982, 6.76], [-2.749, -5.945, 6.76], [-2.992, -3.963, 6.668], [-2.992, -0.001, 6.668], [-1.559, -1.981, 8.272], [-1.559, -5.944, 8.272], [-4.391, -1.982, 7.838], [-4.391, -5.944, 7.838], [-2.802, -3.962, 9.455], [-2.802, 0.0, 9.455], [0.0, -1.981, 9.455], [0.0, -5.943, 9.455], [0.0, -3.962, 9.455], [0.0, 0.0, 9.455], [-4.057, -1.988, 10.679], [-4.056, -5.937, 10.678], [-1.221, -1.995, 11.051], [-1.221, -5.931, 11.051], [-5.528, -3.963, 12.383], [-5.558, -0.001, 12.37], [-2.81, -1.98, 12.187], [-2.81, -5.947, 12.186], [-2.693, -3.963, 12.22], [-2.675, -0.001, 12.167], [-4.267, -1.94, 13.397], [-4.268, -5.986, 13.395], [-6.84, -3.958, 15.574], [-6.86, -1.323, 15.574], [-6.859, -6.593, 15.574], [-9.623, -3.958, 15.596], [-9.614, -1.312, 15.495], [-9.613, -6.603, 15.494], [-8.241, -5.281, 17.37], [-8.24, -2.634, 17.37], [-8.295, 0.004, 17.323], [-5.428, -5.282, 17.349], [-5.428, -2.633, 17.349], [-5.413, 0.004, 17.329], [-6.835, -3.958, 19.221], [-6.835, -1.316, 19.221], [-6.835, -6.599, 19.221], [-9.636, -3.958, 19.221], [-9.636, -1.316, 19.221], [-9.636, -6.599, 19.221], [-8.235, -5.278, 21.115], [-8.235, -2.637, 21.115], [-8.235, 0.005, 21.115], [-5.434, -5.278, 21.115], [-5.434, -2.637, 21.115], [-5.434, 0.005, 21.115]]}, "run_times": ["search of a film's placings with PET-MAD (54 atoms): 35 s on 16 vCPUs (AMD EPYC).", "r²SCAN+rVV10 relaxation of a slab, 5 runs (24 to 54 atoms): 25 to 104 s each on 16 vCPUs (AMD EPYC, Intel Xeon).", "r²SCAN+rVV10 levels of a slab (54 atoms): 34 s on 16 vCPUs (AMD EPYC)."]}